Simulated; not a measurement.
{"material": "amorphous Al₇₃La₁₆Ti₁₁ oxide", "nominal_atomic_percent": {"Al": 28.57, "La": 6.26, "O": 60.86, "Ti": 4.31}, "how_its_cells_were_made": "The learned potential PET-MAD-S 1.6 cooled 6 melts of about 98 atoms (starting temperature 3000 to 3300 K) at 65 to 73 K/ps, with its pressure corrected to DFT's, to 45% of their starting temperature, and then to 300 K in a few ps. VASP, in r²SCAN+rVV10 without spin, then relaxed each glass's atoms and volume at 0 K. Springs kept the hot anions from pairing. So fast a quench leaves more disorder than a real glass has, and the composition may really crystallise or unmix.", "cell": "Number 4 of 6. One cell's values scatter about the glass's.", "atoms_in_the_cell": {"Al": 28, "La": 6, "O": 59, "Ti": 4}, "structure": {"method": "A learned potential's quench, last relaxed in r²SCAN+rVV10 by our DFT code.", "cubic_cell_side_angstrom": 10.324, "positions_angstrom": {"Al": [[7.44, 8.13, 7.1], [9.98, 4.08, 10.09], [0.69, 6.93, 9.54], [2.66, 4.63, 10.17], [1.44, 1.38, 0.69], [1.39, 9.0, 1.31], [10.05, 1.86, 8.28], [7.76, 0.16, 8.06], [4.77, 4.62, 2.5], [3.19, 2.22, 2.53], [1.15, 1.74, 5.94], [7.82, 4.19, 2.23], [7.68, 9.96, 4.71], [0.57, 9.75, 8.59], [0.26, 0.83, 3.47], [3.95, 3.49, 4.99], [7.04, 7.84, 10.19], [8.6, 2.49, 5.66], [3.84, 7.15, 10.17], [5.77, 5.46, 0.02], [0.02, 6.84, 6.79], [0.64, 3.93, 2.19], [4.55, 2.5, 0.17], [3.26, 10.32, 4.81], [9.58, 5.2, 4.56], [8.2, 5.43, 8.41], [1.88, 4.17, 7.09], [4.75, 4.48, 7.86]], "La": [[3.77, 7.67, 7.1], [2.38, 6.59, 3.93], [8.06, 0.51, 1.12], [5.43, 8.36, 2.75], [6.52, 5.71, 5.23], [9.25, 7.79, 2.88]], "O": [[5.22, 2.71, 7.26], [7.28, 1.51, 5.06], [0.2, 7.95, 0.49], [1.12, 4.74, 0.7], [5.51, 7.27, 0.56], [3.66, 8.64, 4.51], [5.91, 7.49, 6.6], [8.62, 4.23, 5.62], [1.21, 8.19, 2.92], [8.28, 5.46, 3.37], [7.53, 2.47, 2.54], [3.45, 0.02, 6.56], [7.29, 8.17, 4.31], [4.77, 6.04, 8.83], [1.6, 0.49, 4.61], [0.66, 4.89, 3.6], [5.49, 10.02, 0.84], [5.54, 3.7, 9.62], [6.35, 4.83, 1.62], [6.39, 0.1, 3.34], [3.98, 8.67, 9.08], [9.33, 3.92, 1.42], [0.44, 3.14, 7.24], [1.23, 2.3, 2.47], [7.04, 1.39, 9.44], [0.31, 0.2, 1.7], [10.06, 2.02, 4.82], [4.22, 4.96, 6.15], [7.42, 6.15, 9.8], [7.72, 8.57, 1.29], [2.95, 0.62, 1.62], [6.72, 4.68, 7.56], [3.25, 3.94, 3.32], [2.34, 6.42, 9.55], [3.99, 5.26, 0.88], [0.31, 2.38, 9.91], [5.62, 3.67, 4.23], [1.67, 10.13, 9.95], [9.08, 10.14, 3.62], [2.51, 2.95, 5.89], [1.51, 5.84, 6.61], [10.05, 6.84, 5.06], [8.55, 6.72, 7.18], [2.83, 2.87, 0.54], [10.02, 5.57, 8.98], [0.81, 0.68, 7.36], [3.0, 4.07, 8.47], [4.74, 6.16, 3.46], [8.4, 1.89, 7.35], [4.05, 1.53, 4.14], [4.93, 2.56, 1.9], [8.21, 9.57, 6.44], [0.61, 8.05, 8.02], [3.14, 8.32, 1.13], [9.34, 0.22, 9.02], [7.38, 8.77, 8.77], [4.17, 1.18, 9.39], [8.44, 3.76, 9.16], [6.06, 0.13, 7.36]], "Ti": [[3.89, 9.92, 0.19], [4.59, 0.99, 7.58], [6.97, 2.89, 8.41], [6.12, 1.89, 3.58]]}}, "density": {"method": "The volume that VASP's r²SCAN+rVV10 gave after the learned potential's quench.", "known_error": "It was 4% from the measured density (root mean square) in 45 oxide glasses and dense films.", "g_per_cm3": 4.11}, "thermal_conductivity": {"method": "Calculated by the harmonic theory of Allen and Feldman, in r²SCAN+rVV10 without spin, by our plane-wave PAW DFT code. That relaxed the cell's atoms again at its volume, to 0.003 eV/Å, and found its force constants by perturbation theory, at 500 eV and Γ. They were interpolated to 4×4×4 wavevectors, with the long-ranged forces of the Born charges. A mode's diffusivity sums its couplings to the others by the heat flux, and we gave that sum's delta function a Gaussian's standard deviation of 1.4 meV, which is four spacings of the lower half of the modes. The modes have Bose–Einstein statistics, and the structure is frozen at every temperature. Anharmonicity, the long free paths of sound waves, any electrons' heat and a film's interfaces are left out.", "known_error": "It usually reads low, and it failed its check on films. For about 55 bulk oxide glasses at room temperature, it gave a median 0.8 of the measured value, and 0.65 to 1.1 for eight in ten. About a quarter of those were measured as diffusivities, which we multiplied by our own heat capacities. For 19 oxide and nitride films the median was 0.8 too, but that range was 0.5 to 1.6, and it predicted the changes between one laboratory's films no better than assuming none. In–Zn and In–Ga–Zn oxides read 0.45 to 0.75, and no oxide of Hf or Zr could be checked. Other temperatures are nearly unchecked, and the cold values can be much lower still, as Si₃N₄'s was at 100 K.", "at_300_k_w_per_m_k": 1.16, "along_x_y_and_z_at_300_k_w_per_m_k": [1.16, 1.2, 1.12], "by_temperature_w_per_m_k": {"100 K": 0.441, "150 K": 0.695, "200 K": 0.897, "250 K": 1.05, "300 K": 1.16, "400 K": 1.3, "500 K": 1.38, "600 K": 1.43}}, "dielectric_response": {"method": "Perturbation theory in r²SCAN+rVV10 by our DFT code, on a shifted 2×2×2 mesh, with the ions' part from the harmonic modes at Γ. One soft mode can dominate that part in a cell.", "known_error": "These weren't themselves checked against measurements. In 356 oxide cells both constants were a median 2% above those of a method in VASP, whose static constant erred by about 25% against measured oxides. That one was 1.6 to 1.8 times too high for five of nine films with much La or Zr, and only 0.4 to 0.6 of the four highest measured constants, those of Nb₂O₅, SrTa₂O₆, LaLuO₃ and a bismuth borate.", "electronic_dielectric_constant": 3.43, "static_dielectric_constant": 13.9, "mean_born_charges_e": {"Al": 2.87, "La": 4.12, "O": -2.07, "Ti": 4.31}}, "run_times": ["r²SCAN+rVV10 relaxation, perturbation theory with a field and Allen–Feldman sums in our DFT code (97 atoms): 390 s on 16 vCPUs (AMD EPYC)."]}